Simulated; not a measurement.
{"formula": "MoRh6Ga", "space_group": "P4/mmm", "property": "orbital make-up of the electronic states", "method": {"name": "r²SCAN, with Löwdin's projections of the states", "program": "our DFT code", "known_error": "In our tests on 61 crystals, our DFT code and VASP agreed within 0.05 eV on a centre and 1 point on a share nine times in ten, but another choice of orbitals often changes a share by 10 to 60% of itself, and typically moves a centre by 0.1 eV, or by 0.3 for an early metal's d and 0.7 for a metal's p."}, "notes": ["Our DFT code projects the states on free atoms' orbitals, made orthogonal by Löwdin's method, and our own script averages over energy, so counts and shares are approximate.", "A shell's centre is the mean energy of the middle 80% of its filled states, over all its element's atoms, and its marks are the means around their 10% and 90% points. Its count includes its share of the bonds, so a formally empty shell has one too.", "Energies are from the Fermi level, and states are counted down to −12 eV, or −17 for Mo 4d, Ga 4s and Ga 4p. A shell may have gaps between its marks, so its centre is a mean and needn't be a level. Weight in a distant band can pull a mark far out, and the centre too.", "Densities of states are of both spins, and are converged to about 5%, except beside narrow peaks and in dips. Those at the Fermi level are averaged over about 0.1 eV, so beside a steep edge they take in its tail.", "The rest of the states lies in shells that aren't named, such as most elements' outer s, or in no orbital, as between the atoms. Most metals' empty p shells aren't projected on, so their neighbours' counts and shares take in part of that weight."], "caution": "The crystal's structure or ground state is in some doubt; see the notes after the results.", "structure": {"cell": {"a": 3.822, "c": 7.618}, "sites": [["Mo", "1a", 0, 0, 0], ["Rh", "1c", 0.5, 0.5, 0], ["Rh", "1d", 0.5, 0.5, 0.5], ["Rh", "4i", 0, 0.5, 0.2461], ["Ga", "1b", 0, 0, 0.5]], "relaxed_in": "r²SCAN", "starting_structure": "a calculated one from the Alexandria database"}, "values": {"filled_shells": {"Mo 4d": {"electrons_per_atom": 5.0, "centre_eV": -3.4, "lower_mark_eV": -5.6, "upper_mark_eV": -1.0}, "Rh 4d": {"electrons_per_atom": 8.2, "centre_eV": -2.93, "lower_mark_eV": -5.3, "upper_mark_eV": -0.7}, "Ga 4s": {"electrons_per_atom": 1.2, "centre_eV": -6.94, "lower_mark_eV": -8.8, "upper_mark_eV": -1.1}, "Ga 4p": {"electrons_per_atom": 2.1, "centre_eV": -3.96, "lower_mark_eV": -6.0, "upper_mark_eV": -1.3}}, "states_at_the_fermi_level_per_eV_per_atom": 0.68, "mean_states_per_eV_per_atom_in_ranges_from_the_fermi_level": {"−1.5 to 0 eV": 1.18, "−0.3 to 0 eV": 0.73, "0 to 0.3 eV": 0.61, "0 to 1.5 eV": 0.77}, "shares_at_the_fermi_level_percent": {"Rh 4d": 72, "Mo 4d": 14, "Ga 4p": 2, "Ga 4s": 1, "the rest": 11}, "states_at_the_fermi_level_per_eV_per_atom_of_its_element": {"Mo 4d": 0.76, "Rh 4d": 0.65, "Ga 4s": 0.065, "Ga 4p": 0.11}}, "ground_state": {"method": "r²SCAN", "program": "our DFT code", "energy_above_hull_meV_per_atom": 6, "magnetic_order": "none"}, "notes_on_the_results": {"notes": ["Within 1.5 eV of the Fermi level the density of states, per eV and atom and averaged over about 0.1 eV, is highest (1.56) at −1.10 eV. Within 1.5 eV of the Fermi level it is lowest (0.55) at +0.25 eV.", "The remaining notes are on the crystal's structure and ground state.", "The crystal lies 6 meV per atom above another structure of this formula, one built by analogy with a form of ScMoRh₆, in space group P4/mmm too but with its atoms arranged differently."]}, "run_times": {"this_property": ["Our DFT code, r²SCAN single point with density of states (8 atoms, 405 k-points, 2,601-point k-mesh for the density of states): 50 s on 4 vCPUs (Intel Xeon)."]}}